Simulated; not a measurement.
{"material": "A free film of polar orthorhombic (Pca2₁) Hf0.5Zr0.5O2 with (011) faces, 8 layers of cations thick, at its crystal's own lattice, with 1 × (F⁻ added on the polarisation's positive face and O replaced by F on its negative one) in the cell", "series": ["A free film of a compound in the phase polar orthorhombic (Pca2₁) with (011) faces, 8 layers of cations thick, at its crystal's own lattice, with 1 × (F⁻ added on the polarisation's positive face and O replaced by F on its negative one) in the cell. What changes is the compound.", "A free film of polar orthorhombic (Pca2₁) Hf0.5Zr0.5O2 with (011) faces, 8 layers of cations thick, at its crystal's own lattice. What changes is what cancels the polarisation's bound charge.", "A free film of polar orthorhombic (Pca2₁) Hf0.5Zr0.5O2 with (011) faces, at its crystal's own lattice, with 1 × (F⁻ added on the polarisation's positive face and O replaced by F on its negative one) in the cell. What changes is the thickness.", "A free film of polar orthorhombic (Pca2₁) Hf0.5Zr0.5O2 with (011) faces, 8 layers of cations thick, at its crystal's own lattice, with n × (F⁻ added on the polarisation's positive face and O replaced by F on its negative one) in the cell. What changes is the number n."], "method": "Plane-wave PAW DFT in VASP 6.6.1, with static nuclei and a 600 eV cutoff, on a neutral periodic film of Zr8Hf8O31F2 with 14 Å of vacuum and a dipole correction. It was cut from the crystal's r²SCAN+rVV10 structure (indexed on a cell of 5.248, 5.039 and 5.061 Å at 90.0°, 90.2° and 90.0°), with a face of 5.248 × 7.142 Å at 89.9°. Hf and Zr fill alternate planes, which cross the film. Energies are on a 2×1 k-mesh that is shifted off Γ. Levels are on a 2×2 one with Γ, which can miss a band's edge, and so are HSE06's energies, as differences from r²SCAN+rVV10's. One-shot HSE06 is HSE06's energy and levels on r²SCAN+rVV10's orbitals, without self-consistency. There is no vibrational energy, substrate or electrode. The learned potential PET-MAD, with an electrostatic term of ours, relaxed 1024 arrangements of a face on 2 cuts of the crystal, with the inside held, and then 41 whole films. With its steps, r²SCAN+rVV10 relaxed 3 structures, and this is the lowest that keeps the phase. The others ended +0.08 and +0.31 eV from it. No larger cell was searched, and no other phase unless the film fell into it. Every atom was free, with no symmetry. The other functionals' values are single points on that structure and on its crystal's. By our own marks, a film keeps its phase if at most a twentieth of its middle layers' bonds break, as few are new, and as vectors they lie within 0.35 Å of the crystal's on average. A bond that moves by over 1.2 Å counts as broken.", "known_errors": ["We have no measured energy for this sort of ending.", "The crystals' ionisation energies in HSE06, one-shot or self-consistent, against 9 from photoemission on oxides and GaN: 7% off on average (our mark is 10%), and 3 are too large in size; the changes between them are 71% off (mark 50%), and 24 of 27 go the right way. This missed our marks.", "A search with twice the effort, from another seed, found a lower form, by over 0.02 J/m², in 3 of 34 films with an ending or moved ions that keep their phase. The largest gain was 0.09 J/m², or 8% of their mean surface energy.", "The records give the forms so found, but a film with no such start may have missed as much.", "In PBEsol, Quantum ESPRESSO's energies for each area differ from VASP's by 1.1% on average, in 82 of our bare films.", "On average over the 306 of our bare Hf0.5Zr0.5O2 films that had both, one-shot HSE06 differs from self-consistent HSE06 by 0.2% in the energy for each area, +0.05 eV (+0.6%) in the ionisation energy and +0.13 eV (+2.4%) in the gap."], "doubts": ["Some of these results are doubtful; see the notes after them."], "thickness_at_the_crystal's_density_nm": 1.43, "r²SCAN+rVV10_phase": "Of the 81 bonds that its middle has as cut, it has broken 0, and it has made 1 new. As vectors they lie 0.10 Å from the crystal's. The coordination there is 6.7. So it keeps its phase.", "energies": {"about": "The film's energy over that of its crystal and the gases, for the area of its two faces, so it's their mean. The cell takes up 2 HF and gives off 1 H2O, as free molecules at 0 K.", "surface_energy_J_per_m2": {"r²SCAN+rVV10": 1.183, "r²SCAN": 0.946, "PBEsol": 0.892, "LDA": 1.075, "one-shot HSE06": 0.857, "HSE06": 0.854, "spread_as_percent_of_the_main_value": 28}, "the_compound's_usual_phase": "monoclinic (P2₁/c)", "the_film's_energy_over_that_phase's_crystal_and_the_gases_meV_per_cation": {"r²SCAN+rVV10": 384.7, "r²SCAN": 331.3, "PBEsol": 316.0, "LDA": 357.6, "one-shot HSE06": 316.6, "HSE06": 316.2}, "its_own_crystal's_part_of_that_meV_per_cation": {"r²SCAN+rVV10": 38.7, "r²SCAN": 54.6, "PBEsol": 55.2, "LDA": 43.3, "one-shot HSE06": 66.1, "HSE06": 66.5}, "energy_of_the_change_from_the_bare_film_eV": {"for": "each pair of charges", "r²SCAN+rVV10": -3.985, "r²SCAN": -3.89, "PBEsol": -3.558, "LDA": -3.757, "one-shot HSE06": -3.645, "HSE06": -3.637, "methods_agree_on_the_sign": "yes"}}, "r²SCAN+rVV10_stress": {"about": "The film's stress beyond its crystal's, as the mean of its two faces. It's positive where a face would shrink, and x is along the cell's first axis.", "surface_stress_N_per_m": {"xx": -0.2, "yy": 3.56, "xy": -0.03}}, "r²SCAN+rVV10_polarisation": {"the_crystal's_bound_charge_by_formal_charges": "0.91 e on each face of the cell (39 μC/cm²), positive on the bottom", "opposite_charge_of_the_moved_ions_e": 1, "cations'_mean_shift_against_the_anions_along_x_y_and_the_normal_A": {"in_the_crystal": [0.016, 0.204, -0.203], "in_the_film's_middle": [0.021, 0.212, -0.213]}, "about_that_shift": "The film's is the crystal's, plus the mean change in each middle cation's offset from the centre of the 8 anions that are its nearest in the unstrained crystal.", "that_shift_in_the_middle_along_the_crystal's_as_percent_of_it": 104}, "levels_eV": {"the_top's_vacuum_over_the_bottom's": {"r²SCAN+rVV10": -2.03, "r²SCAN": -2.04, "PBEsol": -1.9, "LDA": -1.87, "HSE06": -2.2}, "about_the_edges": "Against the vacuum beside each face. The film's own edges are its last filled and first empty levels, wherever in the film they lie. The crystal's edges are those of the bulk, placed by the mean potential at the middle layers' cations, so they leave out surface states and confinement.", "the_film's_own_edges": {"r²SCAN+rVV10": {"top": {"ionisation_energy": 6.25, "electron_affinity": 2.12}, "bottom": {"ionisation_energy": 8.28, "electron_affinity": 4.16}, "gap": 4.12}, "one-shot HSE06": {"top": {"ionisation_energy": 7.0, "electron_affinity": 1.67}, "bottom": {"ionisation_energy": 9.03, "electron_affinity": 3.7}, "gap": 5.33}, "HSE06": {"top": {"ionisation_energy": 6.85, "electron_affinity": 1.73}, "bottom": {"ionisation_energy": 9.05, "electron_affinity": 3.94}, "gap": 5.12}}, "the_crystal's_edges": {"r²SCAN+rVV10": {"top": {"ionisation_energy": 6.59, "electron_affinity": 2.01}, "bottom": {"ionisation_energy": 8.62, "electron_affinity": 4.05}, "gap": 4.58}, "one-shot HSE06": {"top": {"ionisation_energy": 7.34, "electron_affinity": 1.55}, "bottom": {"ionisation_energy": 9.38, "electron_affinity": 3.58}, "gap": 5.79}, "HSE06": {"top": {"ionisation_energy": 7.26, "electron_affinity": 1.55}, "bottom": {"ionisation_energy": 9.46, "electron_affinity": 3.75}, "gap": 5.71}}, "change_in_the_crystal's_ionisation_energy_from_the_bare_film_as_the_faces'_mean": {"r²SCAN+rVV10": 1.36, "one-shot HSE06": 1.36, "HSE06": 1.42, "methods_agree_on_the_sign": "yes"}}, "r²SCAN+rVV10_structure": {"about": "Coordinations are Hoppe's effective ones, with their weighted bond lengths. An anion's charge is Bader's, with its hydrogens'. A face's anions are those down to 1.2 Å under its outer layer of cations.", "space_group_within_0.05_A": "P1", "its_cut_leaves_two_like_faces": false, "the_crystal": {"coordination": 6.8, "bond_A": 2.139, "bader_charge_e": 2.67, "anions": ["4 O on 3 cations at 2.11 Å, -1.33 e", "4 O on 4 cations at 2.18 Å, -1.34 e"]}, "layers_of_cations_from_the_top": {"coordination": [5.3, 6.8, 6.7, 6.7, 6.7, 6.8, 6.5, 5.5], "bond_A": [2.08, 2.142, 2.137, 2.138, 2.14, 2.143, 2.134, 2.075], "bader_charge_e": [2.62, 2.69, 2.67, 2.67, 2.67, 2.67, 2.65, 2.63]}, "spacings_between_them_A": [1.608, 1.875, 1.738, 1.839, 1.722, 1.975, 1.394], "their_changes_from_the_crystal's_percent": [-9.5, 4.5, -2.2, 2.5, -3.1, 10.1, -21.5], "each_face's_anions_and_any_foreign_ones_inside": {"top": ["1 F on 2 cations at 2.20 Å, -0.79 e", "1 O on 2 cations at 2.03 Å, -1.28 e", "3 O on 3 cations at 2.11 Å, -1.31 e"], "bottom": ["1 F on 1 cation at 1.91 Å, -0.69 e", "1 O on 2 cations at 1.98 Å, -1.25 e", "3 O on 3 cations at 2.10 Å, -1.29 e"]}, "cell_A": [[5.248, 0.0, 0.0], [0.018, 7.142, 0.0], [0.0, 0.0, 29.0]], "fractional_positions": {"O": "0.4164 0.9721 0.7578; 0.2590 0.4990 0.7418; 0.7276 0.4587 0.7326; 0.1160 0.2098 0.6962; 0.2185 0.7499 0.6798; 0.6239 0.1411 0.6772; 0.7172 0.7154 0.6693; 0.3466 0.4610 0.6357; 0.8501 0.3969 0.6197; 0.2558 0.0036 0.6177; 0.7557 0.9641 0.6066; 0.1147 0.7175 0.5737; 0.2251 0.2536 0.5562; 0.6173 0.6423 0.5552; 0.7263 0.2162 0.5467; 0.3605 0.9611 0.5134; 0.2633 0.5087 0.4940; 0.8593 0.8955 0.4939; 0.7574 0.4689 0.4852; 0.1182 0.2177 0.4530; 0.6089 0.1340 0.4321; 0.2348 0.7598 0.4316; 0.7342 0.7160 0.4217; 0.8432 0.3772 0.3807; 0.3082 0.4686 0.3791; 0.2469 0.0200 0.3690; 0.7484 0.9716 0.3574; 0.1587 0.7384 0.3179; 0.6679 0.6169 0.3177; 0.2506 0.2514 0.3036; 0.7631 0.2399 0.3009", "F": "0.8685 0.8694 0.7382; 0.9909 0.9431 0.2422", "Zr": "0.4474 0.2336 0.7331; 0.9580 0.9715 0.6693; 0.4543 0.7361 0.6131; 0.9593 0.4759 0.5506; 0.4635 0.2389 0.4905; 0.9574 0.9867 0.4233; 0.4638 0.7487 0.3640; 0.9976 0.4733 0.3199", "Hf": "0.5031 0.7173 0.7297; 0.0061 0.4900 0.6827; 0.5209 0.2292 0.6095; 0.0231 0.9951 0.5521; 0.5281 0.7308 0.4854; 0.0278 0.5035 0.4339; 0.5221 0.2313 0.3569; 0.0190 0.0211 0.3048"}}, "notes_on_the_results": {"doubts": ["The bare film that its change counts from is only metastable, 0.35 J/m² over one that has left the phase, in r²SCAN+rVV10."]}, "run_times": ["a crystal's r²SCAN+rVV10 relaxation in VASP, with steps from PET-MAD, 2 runs (12 atoms): 255 to 281 s each on 16 vCPUs (AMD EPYC, Intel Xeon).", "a search of the faces with the learned potential PET-MAD, 6 runs (48 to 49 atoms): 227 to 866 s each on 16 vCPUs (AMD EPYC, Intel Xeon).", "a film's r²SCAN+rVV10 relaxation in VASP, with steps from PET-MAD, 9 runs (48 to 49 atoms): 423 to 2,193 s each on 16 vCPUs (AMD EPYC, Intel Xeon).", "relaxations with the learned potential PET-MAD, 2 runs (48 to 49 atoms): 25 to 83 s each on 8 vCPUs (AMD EPYC, Intel Xeon).", "a film's single points in VASP, in r²SCAN+rVV10, r²SCAN, PBEsol and the LDA, with Bader's charges by critic2, 2 runs (48 to 49 atoms): 595 to 748 s each on 16 vCPUs (AMD EPYC, Intel Xeon).", "a film's one-shot HSE06 single point in VASP, after one in r²SCAN+rVV10, 2 runs (48 to 49 atoms): 769 to 780 s each on 16 vCPUs (AMD EPYC).", "a film's HSE06 single point in VASP, after one in r²SCAN+rVV10, 2 runs (48 to 49 atoms): 4,811 to 6,136 s each on 32 vCPUs (AMD EPYC).", "a crystal's single points in VASP, in r²SCAN+rVV10, r²SCAN, PBEsol and the LDA, with Bader's charges by critic2 (12 atoms): 135 s on 8 vCPUs (AMD EPYC).", "a crystal's one-shot HSE06 single point in VASP, after one in r²SCAN+rVV10, 3 runs (12 atoms): 174 to 210 s each on 8 vCPUs (AMD EPYC).", "a crystal's HSE06 single point in VASP, after one in r²SCAN+rVV10, 3 runs (12 atoms): 929 to 1,441 s each on 32 vCPUs (AMD EPYC).", "a crystal's single points in VASP, in r²SCAN+rVV10, r²SCAN, PBEsol and the LDA, with Bader's charges by critic2, 2 runs (12 atoms): 169 to 322 s each on 16 vCPUs (AMD EPYC).", "a molecule's r²SCAN+rVV10 relaxation in VASP, and its single points in the other functionals, 2 runs (2 to 3 atoms): 457 to 496 s each on 16 vCPUs (AMD EPYC)."]}